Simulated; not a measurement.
{"series": "Responses to fields and strains: Al0.75Sc0.25N with 4 Y on cation sites, in a cell of 48 formula units, as a film", "what_changes": "the strain", "about": "These values are gathered from the members' own records, and the series may have further members that aren't given here. A pair of members is compared in the methods that have both. The methods disagree on it if two put it in opposite orders, each by more than any stated margin, and it's otherwise too close to tell if one is within that margin. Signs are counted likewise. A percentage is null where the mean size is within the margin. Agreement between methods doesn't show that they're right.", "quantities": [{"quantity": "the wurtzite phase's static permittivity along c", "methods_and_checks": ["DFT, for one domain at 0 K, from structures that the learned potential PET-MAD proposed. Each functional has its own relaxations. Against measurements, the static permittivity of stress-free cells in r²SCAN+rVV10 had errors of −35 to +15% (9 values) in AlN and its alloys."], "members": [{"member": "-3%", "r²SCAN+rVV10": 11.73, "r²SCAN": 11.75, "PBEsol": 12.45, "LDA": 12.26}, {"member": "-2%", "r²SCAN+rVV10": 12.16, "r²SCAN": 12.19, "PBEsol": 12.94, "LDA": 12.73}, {"member": "-1%", "r²SCAN+rVV10": 12.67, "r²SCAN": 12.71, "PBEsol": 13.53, "LDA": 13.31}, {"member": "0%", "r²SCAN+rVV10": 13.29, "r²SCAN": 13.32, "PBEsol": 14.24, "LDA": 14.0}, {"member": "1%", "r²SCAN+rVV10": 14.0, "r²SCAN": 14.03, "PBEsol": 15.1, "LDA": 14.85}, {"member": "2%", "r²SCAN+rVV10": 14.84, "r²SCAN": 14.86, "PBEsol": 16.17, "LDA": 15.91}, {"member": "3%", "r²SCAN+rVV10": 15.81, "r²SCAN": 15.81, "PBEsol": 17.52, "LDA": 17.27}], "agreement": {"margin": 0.05, "all methods": {"on_each_member's_sign": {"agree": 7, "disagree": 0}, "on_each_pair's_order": {"agree": 21, "disagree": 0}}, "r²SCAN against r²SCAN+rVV10": {"on_each_member's_sign": {"agree": 7, "disagree": 0}, "on_each_pair's_order": {"agree": 21, "disagree": 0}, "mean_difference": 0.0243, "mean_absolute_difference_as_percent_of_the_mean_size": 0.2, "mean_absolute_difference_in_changes_between_members_as_percent_of_their_mean_size": 0.8}, "PBEsol against r²SCAN+rVV10": {"on_each_member's_sign": {"agree": 7, "disagree": 0}, "on_each_pair's_order": {"agree": 21, "disagree": 0}, "mean_difference": 1.06, "mean_absolute_difference_as_percent_of_the_mean_size": 7.9, "mean_absolute_difference_in_changes_between_members_as_percent_of_their_mean_size": 22.8}, "LDA against r²SCAN+rVV10": {"on_each_member's_sign": {"agree": 7, "disagree": 0}, "on_each_pair's_order": {"agree": 21, "disagree": 0}, "mean_difference": 0.833, "mean_absolute_difference_as_percent_of_the_mean_size": 6.2, "mean_absolute_difference_in_changes_between_members_as_percent_of_their_mean_size": 21.1}}}, {"quantity": "the wurtzite phase's e33, in C/m²", "methods_and_checks": ["DFT, for one domain at 0 K, from structures that the learned potential PET-MAD proposed. Each functional has its own relaxations. Against measurements, the constants e of stress-free cells in r²SCAN+rVV10 had errors of −13 to +24% (14 values) in AlN and its alloys."], "members": [{"member": "-3%", "r²SCAN+rVV10": 1.62, "r²SCAN": 1.54, "PBEsol": 1.69, "LDA": 1.8}, {"member": "-2%", "r²SCAN+rVV10": 1.86, "r²SCAN": 1.79, "PBEsol": 1.96, "LDA": 2.08}, {"member": "-1%", "r²SCAN+rVV10": 2.12, "r²SCAN": 2.05, "PBEsol": 2.24, "LDA": 2.36}, {"member": "0%", "r²SCAN+rVV10": 2.38, "r²SCAN": 2.31, "PBEsol": 2.53, "LDA": 2.65}, {"member": "1%", "r²SCAN+rVV10": 2.64, "r²SCAN": 2.57, "PBEsol": 2.84, "LDA": 2.96}, {"member": "2%", "r²SCAN+rVV10": 2.92, "r²SCAN": 2.84, "PBEsol": 3.17, "LDA": 3.3}, {"member": "3%", "r²SCAN+rVV10": 3.23, "r²SCAN": 3.13, "PBEsol": 3.58, "LDA": 3.73}], "agreement": {"margin": 0.015, "all methods": {"on_each_member's_sign": {"agree": 7, "disagree": 0}, "on_each_pair's_order": {"agree": 21, "disagree": 0}}, "r²SCAN against r²SCAN+rVV10": {"on_each_member's_sign": {"agree": 7, "disagree": 0}, "on_each_pair's_order": {"agree": 21, "disagree": 0}, "mean_difference": -0.0771, "mean_absolute_difference_as_percent_of_the_mean_size": 3.2, "mean_absolute_difference_in_changes_between_members_as_percent_of_their_mean_size": 1.6}, "PBEsol against r²SCAN+rVV10": {"on_each_member's_sign": {"agree": 7, "disagree": 0}, "on_each_pair's_order": {"agree": 21, "disagree": 0}, "mean_difference": 0.177, "mean_absolute_difference_as_percent_of_the_mean_size": 7.4, "mean_absolute_difference_in_changes_between_members_as_percent_of_their_mean_size": 16.3}, "LDA against r²SCAN+rVV10": {"on_each_member's_sign": {"agree": 7, "disagree": 0}, "on_each_pair's_order": {"agree": 21, "disagree": 0}, "mean_difference": 0.301, "mean_absolute_difference_as_percent_of_the_mean_size": 12.6, "mean_absolute_difference_in_changes_between_members_as_percent_of_their_mean_size": 18.2}}}, {"quantity": "the wurtzite phase's d33 with its plane clamped, in pm/V", "methods_and_checks": ["DFT, for one domain at 0 K, from structures that the learned potential PET-MAD proposed. Each functional has its own relaxations. Against measurements, the constants d of stress-free cells in r²SCAN+rVV10 had errors of −22 to +28% (9 values) in AlN and its alloys."], "members": [{"member": "-3%", "r²SCAN+rVV10": 5.73, "r²SCAN": 5.45, "PBEsol": 6.49, "LDA": 6.73}, {"member": "-2%", "r²SCAN+rVV10": 7.11, "r²SCAN": 6.81, "PBEsol": 8.17, "LDA": 8.38}, {"member": "-1%", "r²SCAN+rVV10": 8.72, "r²SCAN": 8.4, "PBEsol": 10.19, "LDA": 10.37}, {"member": "0%", "r²SCAN+rVV10": 10.6, "r²SCAN": 10.25, "PBEsol": 12.61, "LDA": 12.75}, {"member": "1%", "r²SCAN+rVV10": 12.81, "r²SCAN": 12.4, "PBEsol": 15.6, "LDA": 15.68}, {"member": "2%", "r²SCAN+rVV10": 15.49, "r²SCAN": 14.97, "PBEsol": 19.5, "LDA": 19.62}, {"member": "3%", "r²SCAN+rVV10": 19.21, "r²SCAN": 18.32, "PBEsol": 25.61, "LDA": 26.17}], "agreement": {"margin": 0.05, "all methods": {"on_each_member's_sign": {"agree": 7, "disagree": 0}, "on_each_pair's_order": {"agree": 21, "disagree": 0}}, "r²SCAN against r²SCAN+rVV10": {"on_each_member's_sign": {"agree": 7, "disagree": 0}, "on_each_pair's_order": {"agree": 21, "disagree": 0}, "mean_difference": -0.439, "mean_absolute_difference_as_percent_of_the_mean_size": 3.9, "mean_absolute_difference_in_changes_between_members_as_percent_of_their_mean_size": 3.9}, "PBEsol against r²SCAN+rVV10": {"on_each_member's_sign": {"agree": 7, "disagree": 0}, "on_each_pair's_order": {"agree": 21, "disagree": 0}, "mean_difference": 2.64, "mean_absolute_difference_as_percent_of_the_mean_size": 23.2, "mean_absolute_difference_in_changes_between_members_as_percent_of_their_mean_size": 39.4}, "LDA against r²SCAN+rVV10": {"on_each_member's_sign": {"agree": 7, "disagree": 0}, "on_each_pair's_order": {"agree": 21, "disagree": 0}, "mean_difference": 2.86, "mean_absolute_difference_as_percent_of_the_mean_size": 25.1, "mean_absolute_difference_in_changes_between_members_as_percent_of_their_mean_size": 40.5}}}, {"quantity": "the wurtzite phase's thickness coupling kt², in %", "methods_and_checks": ["DFT, for one domain at 0 K, from structures that the learned potential PET-MAD proposed. Each functional has its own relaxations. Against measurements, the coupling of stress-free cells in r²SCAN+rVV10 had errors of −4 to +94% (7 values) in AlN and its alloys."], "members": [{"member": "-3%", "r²SCAN+rVV10": 8.2, "r²SCAN": 7.5, "PBEsol": 9.0, "LDA": 10.1}, {"member": "-2%", "r²SCAN+rVV10": 11.0, "r²SCAN": 10.1, "PBEsol": 12.3, "LDA": 13.4}, {"member": "-1%", "r²SCAN+rVV10": 14.1, "r²SCAN": 13.2, "PBEsol": 16.0, "LDA": 17.2}, {"member": "0%", "r²SCAN+rVV10": 17.6, "r²SCAN": 16.7, "PBEsol": 20.2, "LDA": 21.4}, {"member": "1%", "r²SCAN+rVV10": 21.4, "r²SCAN": 20.4, "PBEsol": 24.9, "LDA": 26.1}, {"member": "2%", "r²SCAN+rVV10": 25.6, "r²SCAN": 24.4, "PBEsol": 30.2, "LDA": 31.5}, {"member": "3%", "r²SCAN+rVV10": 30.7, "r²SCAN": 29.0, "PBEsol": 37.1, "LDA": 39.0}], "agreement": {"margin": 0.15, "all methods": {"on_each_member's_sign": {"agree": 7, "disagree": 0}, "on_each_pair's_order": {"agree": 21, "disagree": 0}}, "r²SCAN against r²SCAN+rVV10": {"on_each_member's_sign": {"agree": 7, "disagree": 0}, "on_each_pair's_order": {"agree": 21, "disagree": 0}, "mean_difference": -1.04, "mean_absolute_difference_as_percent_of_the_mean_size": 5.7, "mean_absolute_difference_in_changes_between_members_as_percent_of_their_mean_size": 3.6}, "PBEsol against r²SCAN+rVV10": {"on_each_member's_sign": {"agree": 7, "disagree": 0}, "on_each_pair's_order": {"agree": 21, "disagree": 0}, "mean_difference": 3.01, "mean_absolute_difference_as_percent_of_the_mean_size": 16.4, "mean_absolute_difference_in_changes_between_members_as_percent_of_their_mean_size": 24.0}, "LDA against r²SCAN+rVV10": {"on_each_member's_sign": {"agree": 7, "disagree": 0}, "on_each_pair's_order": {"agree": 21, "disagree": 0}, "mean_difference": 4.3, "mean_absolute_difference_as_percent_of_the_mean_size": 23.4, "mean_absolute_difference_in_changes_between_members_as_percent_of_their_mean_size": 26.7}}}, {"quantity": "the wurtzite phase's C33, in GPa", "methods_and_checks": ["DFT, for one domain at 0 K, from structures that the learned potential PET-MAD proposed. Each functional has its own relaxations. Against measurements, the stiffness of stress-free cells in r²SCAN+rVV10 had errors of −16 to +14% (19 values) in AlN and its alloys."], "members": [{"member": "-3%", "r²SCAN+rVV10": 282.0, "r²SCAN": 283.0, "PBEsol": 260.0, "LDA": 268.0}, {"member": "-2%", "r²SCAN+rVV10": 262.0, "r²SCAN": 263.0, "PBEsol": 240.0, "LDA": 248.0}, {"member": "-1%", "r²SCAN+rVV10": 243.0, "r²SCAN": 244.0, "PBEsol": 220.0, "LDA": 227.0}, {"member": "0%", "r²SCAN+rVV10": 224.0, "r²SCAN": 225.0, "PBEsol": 201.0, "LDA": 208.0}, {"member": "1%", "r²SCAN+rVV10": 206.0, "r²SCAN": 207.0, "PBEsol": 182.0, "LDA": 189.0}, {"member": "2%", "r²SCAN+rVV10": 188.0, "r²SCAN": 190.0, "PBEsol": 163.0, "LDA": 168.0}, {"member": "3%", "r²SCAN+rVV10": 168.0, "r²SCAN": 171.0, "PBEsol": 140.0, "LDA": 143.0}], "agreement": {"margin": 1.5, "all methods": {"on_each_member's_sign": {"agree": 7, "disagree": 0}, "on_each_pair's_order": {"agree": 21, "disagree": 0}}, "r²SCAN against r²SCAN+rVV10": {"on_each_member's_sign": {"agree": 7, "disagree": 0}, "on_each_pair's_order": {"agree": 21, "disagree": 0}, "mean_difference": 1.43, "mean_absolute_difference_as_percent_of_the_mean_size": 0.6, "mean_absolute_difference_in_changes_between_members_as_percent_of_their_mean_size": 1.5}, "PBEsol against r²SCAN+rVV10": {"on_each_member's_sign": {"agree": 7, "disagree": 0}, "on_each_pair's_order": {"agree": 21, "disagree": 0}, "mean_difference": -23.9, "mean_absolute_difference_as_percent_of_the_mean_size": 10.6, "mean_absolute_difference_in_changes_between_members_as_percent_of_their_mean_size": 4.7}, "LDA against r²SCAN+rVV10": {"on_each_member's_sign": {"agree": 7, "disagree": 0}, "on_each_pair's_order": {"agree": 21, "disagree": 0}, "mean_difference": -17.4, "mean_absolute_difference_as_percent_of_the_mean_size": 7.8, "mean_absolute_difference_in_changes_between_members_as_percent_of_their_mean_size": 8.7}}}]}